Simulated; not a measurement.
{"material": "amorphous Zr₀.₆Hf₀.₄O₂ on GaN", "family": "amorphous insulators on GaN and silicon carbide", "design": {"channel": "GaN", "host": "Zr", "guest": "Hf", "share": 0.4, "nitrogen": 0}, "what": "one periodic stack of partly crystallised Zr₀.₆Hf₀.₄O₂ and GaN(0001), with two interfaces", "formula": "Ga120Hf14Zr21H18N120O79", "method": "Quenched from the melt with the learned potential PET-MAD, and partly relaxed in r²SCAN with the channel's inner planes held. The barriers use this stack's line-up, HSE06 edges for the channel, and dielectric-dependent PBE0 edges for the vibrating glass. The channel is two mirrored halves, whose backs are capped with hydrogen and face each other across a gap.", "check_against_measurements": {"summary": "Barriers for holes were compared with 18 photoemission values from three groups, mostly of simple oxides on GaN. A change of insulator within one group's values was 0.63 eV off, against 1.03 eV for predicting no change, but among the metal oxides alone it was hardly better than predicting no change. Barriers for electrons failed the same check (1.6 eV off, no better than no change), and oxynitrides, the interface's own dipole and the other properties are unchecked.", "properties": {"barrier for holes": {"bar": "missed, with an error in a change of 0.63 eV, where 0.5 was allowed and predicting no change gives 1.03", "least_change_taken_as_resolved": "0.65 eV"}}, "failed": {"barrier for electrons": "an error in a change of 1.63 eV, against a bar of 0.50 and 1.60 for predicting no change"}}, "known_limit": "Against 12 measured cases on GaN and SiC, ten of this method's conduction edges were within about 0.8 eV, as often high as low. MgO's was about 3 eV too low, and that of an oxide of Al and Ti 1.5 eV too high. So a change in the barrier for electrons between insulators was no better than predicting none.", "caveats": ["By our own rule, a cell is partly crystallised if its cations' strongest Bragg peak is over half a perfect crystal's. Glassy ones have 0.15 to 0.4 of it, and some lie between.", "The hybrid's gaps of these glasses can miss those of real films by about 2 eV either way. Silica's is 9.9 eV against a measured 8.9 (Afanas'ev and Stesmans, 2000), and MgO's barriers on GaN are 2.3 eV for holes and 0.1 for electrons, against a measured 1.2 and 2.8 (Supardan and colleagues, 2019)."], "against_photoemission": "This very pair wasn't compared. In the check's ZrO₂ on GaN, the insulator's conduction edge over the channel's valence edge is 0.32 eV below one group's measured value, and the barrier for holes is 0.75 eV above one group's measured value. This design may miss by another amount.", "quench_ps": 13.8, "partly_crystallised": true, "strongest_bragg_peak_of_the_cations": 0.621, "barriers_ev": {"electrons": 1.253, "holes": 1.225}, "r2scan_gap_at_one_k_point_ev": 2.354, "largest_force_left_ev_angstrom": 0.088, "structure_from_learned_potential": {"lattice_angstrom": [[9.567, 5.524, 0.0], [-9.567, 5.524, 0.0], [0.0, 0.0, 44.445]], "sites_fractional": [["Ga", 0.0052, 0.4988, 0.6344], ["Ga", 0.1647, 0.8296, 0.6324], ["Ga", 0.9999, 0.9986, 0.6233], ["Ga", 0.1663, 0.3324, 0.6291], ["Ga", 0.3329, 0.6692, 0.6319], ["Ga", 0.336, 0.1665, 0.6324], ["Ga", 0.4998, 0.4981, 0.631], ["Ga", 0.6624, 0.8252, 0.6332], ["Ga", 0.5042, 0.0042, 0.6317], ["Ga", 0.6692, 0.3352, 0.6316], ["Ga", 0.8308, 0.6632, 0.6329], ["Ga", 0.8301, 0.167, 0.6297], ["N", 0.1663, 0.6651, 0.6167], ["N", 0.3329, 0.9981, 0.6183], ["N", 0.168, 0.165, 0.6158], ["N", 0.3332, 0.5015, 0.6173], ["N", 0.502, 0.8351, 0.6175], ["N", 0.5013, 0.3327, 0.6168], ["N", 0.6653, 0.6642, 0.6165], ["N", 0.8297, 0.996, 0.618], ["N", 0.6664, 0.1679, 0.6156], ["N", 0.8395, 0.5013, 0.6183], ["N", 0.9977, 0.8305, 0.617], ["N", 0.9994, 0.3318, 0.6165], ["Ga", 0.1663, 0.6657, 0.5733], ["Ga", 0.3333, 0.9995, 0.5738], ["Ga", 0.1688, 0.1679, 0.5717], ["Ga", 0.3342, 0.5014, 0.5731], ["Ga", 0.5001, 0.8335, 0.5735], ["Ga", 0.5007, 0.3335, 0.5731], ["Ga", 0.6666, 0.6665, 0.5731], ["Ga", 0.8306, 0.999, 0.5724], ["Ga", 0.6659, 0.1669, 0.5725], ["Ga", 0.8348, 0.5001, 0.574], ["Ga", 0.9996, 0.8304, 0.5724], ["Ga", 0.9999, 0.3344, 0.5729], ["N", 0.0, 0.5, 0.5585], ["N", 0.1667, 0.8333, 0.5585], ["N", 0.0, 0.0, 0.5585], ["N", 0.1667, 0.3333, 0.5585], ["N", 0.3333, 0.6667, 0.5585], ["N", 0.3333, 0.1667, 0.5585], ["N", 0.5, 0.5, 0.5585], ["N", 0.6667, 0.8333, 0.5585], ["N", 0.5, 0.0, 0.5585], ["N", 0.6667, 0.3333, 0.5585], ["N", 0.8333, 0.6667, 0.5585], ["N", 0.8333, 0.1667, 0.5585], ["Ga", 0.0, 0.5, 0.5144], ["Ga", 0.1667, 0.8333, 0.5144], ["Ga", 0.0, 0.0, 0.5144], ["Ga", 0.1667, 0.3333, 0.5144], ["Ga", 0.3333, 0.6667, 0.5144], ["Ga", 0.3333, 0.1667, 0.5144], ["Ga", 0.5, 0.5, 0.5144], ["Ga", 0.6667, 0.8333, 0.5144], ["Ga", 0.5, 0.0, 0.5144], ["Ga", 0.6667, 0.3333, 0.5144], ["Ga", 0.8333, 0.6667, 0.5144], ["Ga", 0.8333, 0.1667, 0.5144], ["N", 0.1667, 0.6667, 0.5], ["N", 0.3333, 1.0, 0.5], ["N", 0.1667, 0.1667, 0.5], ["N", 0.3333, 0.5, 0.5], ["N", 0.5, 0.8333, 0.5], ["N", 0.5, 0.3333, 0.5], ["N", 0.6667, 0.6667, 0.5], ["N", 0.8333, 1.0, 0.5], ["N", 0.6667, 0.1667, 0.5], ["N", 0.8333, 0.5, 0.5], ["N", 0.0, 0.8333, 0.5], ["N", 1.0, 0.3333, 0.5], ["Ga", 0.1667, 0.6667, 0.456], ["Ga", 0.3333, 1.0, 0.456], ["Ga", 0.1667, 0.1667, 0.456], ["Ga", 0.3333, 0.5, 0.456], ["Ga", 0.5, 0.8333, 0.456], ["Ga", 0.5, 0.3333, 0.456], ["Ga", 0.6667, 0.6667, 0.456], ["Ga", 0.8333, 1.0, 0.456], ["Ga", 0.6667, 0.1667, 0.456], ["Ga", 0.8333, 0.5, 0.456], ["Ga", 0.0, 0.8333, 0.456], ["Ga", 1.0, 0.3333, 0.456], ["N", 0.0, 0.5, 0.4416], ["N", 0.1667, 0.8333, 0.4416], ["N", 0.0, 0.0, 0.4416], ["N", 0.1667, 0.3333, 0.4416], ["N", 0.3333, 0.6667, 0.4416], ["N", 0.3333, 0.1667, 0.4416], ["N", 0.5, 0.5, 0.4416], ["N", 0.6667, 0.8333, 0.4416], ["N", 0.5, 0.0, 0.4416], ["N", 0.6667, 0.3333, 0.4416], ["N", 0.8333, 0.6667, 0.4416], ["N", 0.8333, 0.1667, 0.4416], ["Ga", 0.0, 0.5, 0.3975], ["Ga", 0.1667, 0.8333, 0.3975], ["Ga", 0.0, 0.0, 0.3975], ["Ga", 0.1667, 0.3333, 0.3975], ["Ga", 0.3333, 0.6667, 0.3975], ["Ga", 0.3333, 0.1667, 0.3975], ["Ga", 0.5, 0.5, 0.3975], ["Ga", 0.6667, 0.8333, 0.3975], ["Ga", 0.5, 0.0, 0.3975], ["Ga", 0.6667, 0.3333, 0.3975], ["Ga", 0.8333, 0.6667, 0.3975], ["Ga", 0.8333, 0.1667, 0.3975], ["N", 0.1667, 0.6667, 0.3831], ["N", 0.3333, 1.0, 0.3831], ["N", 0.1667, 0.1667, 0.3831], ["N", 0.3333, 0.5, 0.3831], ["N", 0.5, 0.8333, 0.3831], ["N", 0.5, 0.3333, 0.3831], ["N", 0.6667, 0.6667, 0.3831], ["N", 0.8333, 1.0, 0.3831], ["N", 0.6667, 0.1667, 0.3831], ["N", 0.8333, 0.5, 0.3831], ["N", 0.0, 0.8333, 0.3831], ["N", 1.0, 0.3333, 0.3831], ["H", 0.3333, 1.0, 0.3602], ["H", 0.1667, 0.1667, 0.3602], ["H", 0.3333, 0.5, 0.3602], ["H", 0.5, 0.8333, 0.3602], ["H", 0.6667, 0.6667, 0.3602], ["H", 0.6667, 0.1667, 0.3602], ["H", 0.8333, 0.5, 0.3602], ["H", 0.0, 0.8333, 0.3602], ["H", 1.0, 0.3333, 0.3602], ["Ga", 0.0017, 0.5036, 0.9997], ["Ga", 0.1676, 0.8343, 0.9992], ["Ga", 0.9999, 0.9999, 0.0013], ["Ga", 0.1654, 0.3305, 0.9998], ["Ga", 0.3332, 0.6646, 0.0009], ["Ga", 0.3349, 0.168, 1.0], ["Ga", 0.5012, 0.4992, 0.0009], ["Ga", 0.6669, 0.8321, 0.9997], ["Ga", 0.5001, 0.0011, 0.0016], ["Ga", 0.6724, 0.3341, 0.9986], ["Ga", 0.8328, 0.6682, 0.9987], ["Ga", 0.8269, 0.1598, 0.9989], ["N", 0.1678, 0.669, 0.0149], ["N", 0.3322, 0.0007, 0.0143], ["N", 0.1678, 0.1659, 0.0148], ["N", 0.3321, 0.496, 0.0145], ["N", 0.5008, 0.833, 0.0144], ["N", 0.504, 0.3329, 0.0138], ["N", 0.6662, 0.6662, 0.0144], ["N", 0.8321, 0.9974, 0.0148], ["N", 0.6678, 0.1673, 0.0148], ["N", 0.8344, 0.5035, 0.0141], ["N", 0.0006, 0.8327, 0.014], ["N", 0.997, 0.3308, 0.0125], ["Ga", 0.1666, 0.6672, 0.0584], ["Ga", 0.3327, 0.9999, 0.0583], ["Ga", 0.1671, 0.1667, 0.0585], ["Ga", 0.3331, 0.4993, 0.0584], ["Ga", 0.5004, 0.8332, 0.0583], ["Ga", 0.5011, 0.3332, 0.058], ["Ga", 0.6671, 0.6669, 0.0583], ["Ga", 0.8329, 0.9997, 0.0584], ["Ga", 0.6674, 0.1674, 0.0584], ["Ga", 0.8334, 0.5007, 0.0579], ["Ga", 0.0001, 0.8327, 0.058], ["Ga", 0.9994, 0.3329, 0.0575], ["N", 0.0, 0.5, 0.0728], ["N", 0.1667, 0.8333, 0.0728], ["N", 0.0, 0.0, 0.0728], ["N", 0.1667, 0.3333, 0.0728], ["N", 0.3333, 0.6667, 0.0728], ["N", 0.3333, 0.1667, 0.0728], ["N", 0.5, 0.5, 0.0728], ["N", 0.6667, 0.8333, 0.0728], ["N", 0.5, 0.0, 0.0728], ["N", 0.6667, 0.3333, 0.0728], ["N", 0.8333, 0.6667, 0.0728], ["N", 0.8333, 0.1667, 0.0728], ["Ga", 0.0, 0.5, 0.1169], ["Ga", 0.1667, 0.8333, 0.1169], ["Ga", 0.0, 0.0, 0.1169], ["Ga", 0.1667, 0.3333, 0.1169], ["Ga", 0.3333, 0.6667, 0.1169], ["Ga", 0.3333, 0.1667, 0.1169], ["Ga", 0.5, 0.5, 0.1169], ["Ga", 0.6667, 0.8333, 0.1169], ["Ga", 0.5, 0.0, 0.1169], ["Ga", 0.6667, 0.3333, 0.1169], ["Ga", 0.8333, 0.6667, 0.1169], ["Ga", 0.8333, 0.1667, 0.1169], ["N", 0.1667, 0.6667, 0.1313], ["N", 0.3333, 1.0, 0.1313], ["N", 0.1667, 0.1667, 0.1313], ["N", 0.3333, 0.5, 0.1313], ["N", 0.5, 0.8333, 0.1313], ["N", 0.5, 0.3333, 0.1313], ["N", 0.6667, 0.6667, 0.1313], ["N", 0.8333, 1.0, 0.1313], ["N", 0.6667, 0.1667, 0.1313], ["N", 0.8333, 0.5, 0.1313], ["N", 0.0, 0.8333, 0.1313], ["N", 1.0, 0.3333, 0.1313], ["Ga", 0.1667, 0.6667, 0.1753], ["Ga", 0.3333, 1.0, 0.1753], ["Ga", 0.1667, 0.1667, 0.1753], ["Ga", 0.3333, 0.5, 0.1753], ["Ga", 0.5, 0.8333, 0.1753], ["Ga", 0.5, 0.3333, 0.1753], ["Ga", 0.6667, 0.6667, 0.1753], ["Ga", 0.8333, 1.0, 0.1753], ["Ga", 0.6667, 0.1667, 0.1753], ["Ga", 0.8333, 0.5, 0.1753], ["Ga", 0.0, 0.8333, 0.1753], ["Ga", 1.0, 0.3333, 0.1753], ["N", 0.0, 0.5, 0.1897], ["N", 0.1667, 0.8333, 0.1897], ["N", 0.0, 0.0, 0.1897], ["N", 0.1667, 0.3333, 0.1897], ["N", 0.3333, 0.6667, 0.1897], ["N", 0.3333, 0.1667, 0.1897], ["N", 0.5, 0.5, 0.1897], ["N", 0.6667, 0.8333, 0.1897], ["N", 0.5, 0.0, 0.1897], ["N", 0.6667, 0.3333, 0.1897], ["N", 0.8333, 0.6667, 0.1897], ["N", 0.8333, 0.1667, 0.1897], ["Ga", 0.0, 0.5, 0.2337], ["Ga", 0.1667, 0.8333, 0.2337], ["Ga", 0.0, 0.0, 0.2337], ["Ga", 0.1667, 0.3333, 0.2337], ["Ga", 0.3333, 0.6667, 0.2337], ["Ga", 0.3333, 0.1667, 0.2337], ["Ga", 0.5, 0.5, 0.2337], ["Ga", 0.6667, 0.8333, 0.2337], ["Ga", 0.5, 0.0, 0.2337], ["Ga", 0.6667, 0.3333, 0.2337], ["Ga", 0.8333, 0.6667, 0.2337], ["Ga", 0.8333, 0.1667, 0.2337], ["N", 0.1667, 0.6667, 0.2481], ["N", 0.3333, 1.0, 0.2481], ["N", 0.1667, 0.1667, 0.2481], ["N", 0.3333, 0.5, 0.2481], ["N", 0.5, 0.8333, 0.2481], ["N", 0.5, 0.3333, 0.2481], ["N", 0.6667, 0.6667, 0.2481], ["N", 0.8333, 1.0, 0.2481], ["N", 0.6667, 0.1667, 0.2481], ["N", 0.8333, 0.5, 0.2481], ["N", 0.0, 0.8333, 0.2481], ["N", 1.0, 0.3333, 0.2481], ["H", 0.3333, 1.0, 0.2711], ["H", 0.1667, 0.1667, 0.2711], ["H", 0.3333, 0.5, 0.2711], ["H", 0.5, 0.8333, 0.2711], ["H", 0.6667, 0.6667, 0.2711], ["H", 0.6667, 0.1667, 0.2711], ["H", 0.8333, 0.5, 0.2711], ["H", 0.0, 0.8333, 0.2711], ["H", 1.0, 0.3333, 0.2711], ["O", 0.8261, 0.6959, 0.9573], ["O", 0.4678, 0.5051, 0.9028], ["Zr", 0.0457, 0.9064, 0.8079], ["Hf", 0.9951, 0.2458, 0.6984], ["O", 0.9492, 0.0686, 0.7215], ["O", 0.5676, 0.7206, 0.7909], ["Zr", 0.0651, 0.4492, 0.7548], ["O", 0.1458, 0.1391, 0.8029], ["Zr", 0.4158, 0.1322, 0.8285], ["Hf", 0.6534, 0.6354, 0.7008], ["Hf", 0.6457, 0.662, 0.9297], ["O", 0.8419, 0.357, 0.88], ["Zr", 0.4117, 0.5887, 0.7593], ["O", 0.6004, 0.2829, 0.8483], ["O", 0.8063, 0.2259, 0.826], ["O", 0.6524, 0.8191, 0.9575], ["O", 0.7161, 0.3419, 0.9586], ["O", 0.2322, 0.586, 0.8955], ["O", 0.172, 0.8493, 0.9564], ["O", 0.7406, 0.5439, 0.8425], ["O", 0.2535, 0.4863, 0.8478], ["Zr", 0.8937, 0.6421, 0.875], ["O", 0.5597, 0.1178, 0.9045], ["O", 0.3199, 0.2036, 0.7346], ["Hf", 0.1582, 0.6746, 0.6989], ["Hf", 0.9107, 0.1172, 0.8099], ["Hf", 0.5337, 0.8911, 0.81], ["O", 0.9739, 0.7959, 0.8485], ["O", 0.6135, 0.8304, 0.8458], ["O", 0.9328, 0.9884, 0.7748], ["O", 0.1328, 0.7832, 0.8024], ["O", 0.6356, 0.7952, 0.6747], ["O", 0.7073, 0.4847, 0.9031], ["Zr", 0.5242, 0.3465, 0.7554], ["Zr", 0.9761, 0.1607, 0.9315], ["Hf", 0.8502, 0.6137, 0.7555], ["O", 0.6768, 0.3208, 0.6722], ["O", 0.3569, 0.7507, 0.8371], ["O", 0.2195, 0.0141, 0.8429], ["Zr", 0.1186, 0.1376, 0.7547], ["O", 0.7077, 0.4345, 0.7836], ["Hf", 0.353, 0.0066, 0.7508], ["O", 0.0061, 0.6471, 0.9113], ["O", 0.1646, 0.3, 0.958], ["O", 0.0475, 0.2385, 0.846], ["O", 0.7659, 0.0654, 0.8993], ["O", 0.7978, 0.7549, 0.7349], ["O", 0.5585, 0.7488, 0.7311], ["Zr", 0.1808, 0.1177, 0.878], ["O", 0.6932, 0.4873, 0.7282], ["O", 0.7933, 0.6553, 0.6726], ["O", 0.8773, 0.9386, 0.8294], ["Zr", 0.5491, 0.4202, 0.8707], ["O", 0.1268, 0.7928, 0.672], ["O", 0.8998, 0.3147, 0.7264], ["O", 0.9834, 0.3436, 0.9192], ["O", 0.0493, 0.2759, 0.781], ["O", 0.8327, 0.1726, 0.6711], ["Zr", 0.2069, 0.6878, 0.9321], ["O", 0.9983, 0.0039, 0.9593], ["Zr", 0.6922, 0.1568, 0.8705], ["O", 0.6748, 0.0146, 0.7219], ["O", 0.177, 0.2923, 0.8998], ["O", 0.5432, 0.0241, 0.6731], ["O", 0.4083, 0.9051, 0.7798], ["Zr", 0.8105, 0.4113, 0.8212], ["Hf", 0.0783, 0.4013, 0.877], ["O", 0.3793, 0.863, 0.9157], ["O", 0.0474, 0.4935, 0.6749], ["O", 0.0113, 0.541, 0.8479], ["O", 0.3558, 0.2867, 0.8448], ["Zr", 0.7125, 0.7322, 0.8248], ["Zr", 0.5023, 0.8535, 0.6987], ["O", 0.7187, 0.0043, 0.7861], ["O", 0.3372, 0.7041, 0.6732], ["O", 0.4356, 0.1718, 0.786], ["O", 0.3987, 0.4145, 0.7834], ["Hf", 0.4327, 0.6659, 0.8692], ["O", 0.3154, 0.6502, 0.9604], ["O", 0.1577, 0.9685, 0.7617], ["O", 0.3794, 0.2263, 0.9007], ["O", 0.0137, 0.5356, 0.959], ["O", 0.1881, 0.9668, 0.9053], ["O", 0.4672, 0.4805, 0.7292], ["O", 0.502, 0.4984, 0.9586], ["O", 0.542, 0.1824, 0.7336], ["Zr", 0.3777, 0.0471, 0.928], ["O", 0.1663, 0.3195, 0.7283], ["O", 0.5287, 0.0335, 0.8384], ["O", 0.2479, 0.5871, 0.7332], ["O", 0.0152, 0.612, 0.7354], ["O", 0.8243, 0.7547, 0.9024], ["Hf", 0.7654, 0.9241, 0.7462], ["O", 0.5361, 0.577, 0.8484], ["Zr", 0.1675, 0.6431, 0.8174], ["Zr", 0.999, 0.8621, 0.9308], ["Hf", 0.3395, 0.3444, 0.9331], ["O", 0.3303, 0.184, 0.6726], ["O", 0.1622, 0.3059, 0.6704], ["Hf", 0.8558, 0.4338, 0.9281], ["O", 0.3354, 0.868, 0.719], ["O", 0.854, 0.726, 0.7929], ["O", 0.9717, 0.493, 0.7899], ["O", 0.5601, 0.7671, 0.9056], ["O", 0.5031, 0.0148, 0.9604], ["O", 0.8066, 0.1125, 0.9578], ["O", 0.2396, 0.535, 0.7894], ["Hf", 0.3266, 0.3268, 0.6969], ["Zr", 0.684, 0.1989, 0.7017], ["O", 0.0009, 0.0281, 0.903], ["Zr", 0.2412, 0.3516, 0.8153], ["Zr", 0.6048, 0.95, 0.9295], ["O", 0.4847, 0.4888, 0.6729], ["O", 0.3483, 0.184, 0.9576]]}, "structure_after_r2scan": {"lattice_angstrom": [[9.567, 5.524, 0.0], [-9.567, 5.524, 0.0], [0.0, 0.0, 44.445]], "sites_fractional": [["Ga", 0.0053, 0.4984, 0.6346], ["Ga", 0.1639, 0.8295, 0.6325], ["Ga", 1.0, 0.9986, 0.6238], ["Ga", 0.1663, 0.3321, 0.629], ["Ga", 0.3326, 0.6693, 0.6322], ["Ga", 0.3358, 0.1666, 0.6324], ["Ga", 0.4996, 0.4978, 0.6311], ["Ga", 0.6619, 0.8249, 0.6334], ["Ga", 0.5041, 0.0043, 0.6319], ["Ga", 0.6691, 0.3349, 0.6319], ["Ga", 0.8304, 0.6632, 0.633], ["Ga", 0.83, 0.1669, 0.63], ["N", 0.1661, 0.6649, 0.6169], ["N", 0.3327, 0.9979, 0.6184], ["N", 0.1681, 0.1649, 0.6158], ["N", 0.3332, 0.5017, 0.6174], ["N", 0.5017, 0.835, 0.6176], ["N", 0.5013, 0.3327, 0.6168], ["N", 0.6649, 0.6642, 0.6166], ["N", 0.8294, 0.9959, 0.6181], ["N", 0.6666, 0.1679, 0.6158], ["N", 0.8394, 0.5013, 0.6184], ["N", 0.9973, 0.8303, 0.617], ["N", 0.9993, 0.3316, 0.6165], ["Ga", 0.1663, 0.6657, 0.5735], ["Ga", 0.3334, 0.9995, 0.5739], ["Ga", 0.1688, 0.1679, 0.5718], ["Ga", 0.3342, 0.5016, 0.5732], ["Ga", 0.5, 0.8336, 0.5736], ["Ga", 0.5008, 0.3336, 0.5732], ["Ga", 0.6665, 0.6664, 0.5732], ["Ga", 0.8305, 0.999, 0.5726], ["Ga", 0.6659, 0.167, 0.5726], ["Ga", 0.8348, 0.5001, 0.5741], ["Ga", 0.9995, 0.8305, 0.5725], ["Ga", 0.9998, 0.3344, 0.5729], ["N", 0.0, 0.5, 0.5585], ["N", 0.1667, 0.8333, 0.5585], ["N", 0.0, 0.0, 0.5585], ["N", 0.1667, 0.3333, 0.5585], ["N", 0.3333, 0.6667, 0.5585], ["N", 0.3333, 0.1667, 0.5585], ["N", 0.5, 0.5, 0.5585], ["N", 0.6667, 0.8333, 0.5585], ["N", 0.5, 0.0, 0.5585], ["N", 0.6667, 0.3333, 0.5585], ["N", 0.8333, 0.6667, 0.5585], ["N", 0.8333, 0.1667, 0.5585], ["Ga", 0.0, 0.5, 0.5144], ["Ga", 0.1667, 0.8333, 0.5144], ["Ga", 0.0, 0.0, 0.5144], ["Ga", 0.1667, 0.3333, 0.5144], ["Ga", 0.3333, 0.6667, 0.5144], ["Ga", 0.3333, 0.1667, 0.5144], ["Ga", 0.5, 0.5, 0.5144], ["Ga", 0.6667, 0.8333, 0.5144], ["Ga", 0.5, 0.0, 0.5144], ["Ga", 0.6667, 0.3333, 0.5144], ["Ga", 0.8333, 0.6667, 0.5144], ["Ga", 0.8333, 0.1667, 0.5144], ["N", 0.1667, 0.6667, 0.5], ["N", 0.3333, 1.0, 0.5], ["N", 0.1667, 0.1667, 0.5], ["N", 0.3333, 0.5, 0.5], ["N", 0.5, 0.8333, 0.5], ["N", 0.5, 0.3333, 0.5], ["N", 0.6667, 0.6667, 0.5], ["N", 0.8333, 1.0, 0.5], ["N", 0.6667, 0.1667, 0.5], ["N", 0.8333, 0.5, 0.5], ["N", 0.0, 0.8333, 0.5], ["N", 1.0, 0.3333, 0.5], ["Ga", 0.1667, 0.6667, 0.456], ["Ga", 0.3333, 1.0, 0.456], ["Ga", 0.1667, 0.1667, 0.456], ["Ga", 0.3333, 0.5, 0.456], ["Ga", 0.5, 0.8333, 0.456], ["Ga", 0.5, 0.3333, 0.456], ["Ga", 0.6667, 0.6667, 0.456], ["Ga", 0.8333, 1.0, 0.456], ["Ga", 0.6667, 0.1667, 0.456], ["Ga", 0.8333, 0.5, 0.456], ["Ga", 0.0, 0.8333, 0.456], ["Ga", 1.0, 0.3333, 0.456], ["N", 0.0, 0.5, 0.4416], ["N", 0.1667, 0.8333, 0.4416], ["N", 0.0, 0.0, 0.4416], ["N", 0.1667, 0.3333, 0.4416], ["N", 0.3333, 0.6667, 0.4416], ["N", 0.3333, 0.1667, 0.4416], ["N", 0.5, 0.5, 0.4416], ["N", 0.6667, 0.8333, 0.4416], ["N", 0.5, 0.0, 0.4416], ["N", 0.6667, 0.3333, 0.4416], ["N", 0.8333, 0.6667, 0.4416], ["N", 0.8333, 0.1667, 0.4416], ["Ga", 0.0, 0.5, 0.3975], ["Ga", 0.1667, 0.8333, 0.3975], ["Ga", 0.0, 0.0, 0.3975], ["Ga", 0.1667, 0.3333, 0.3975], ["Ga", 0.3333, 0.6667, 0.3975], ["Ga", 0.3333, 0.1667, 0.3975], ["Ga", 0.5, 0.5, 0.3975], ["Ga", 0.6667, 0.8333, 0.3975], ["Ga", 0.5, 0.0, 0.3975], ["Ga", 0.6667, 0.3333, 0.3975], ["Ga", 0.8333, 0.6667, 0.3975], ["Ga", 0.8333, 0.1667, 0.3975], ["N", 0.1667, 0.6667, 0.3831], ["N", 0.3333, 1.0, 0.3831], ["N", 0.1667, 0.1667, 0.3831], ["N", 0.3333, 0.5, 0.3831], ["N", 0.5, 0.8333, 0.3831], ["N", 0.5, 0.3333, 0.3831], ["N", 0.6667, 0.6667, 0.3831], ["N", 0.8333, 1.0, 0.3831], ["N", 0.6667, 0.1667, 0.3831], ["N", 0.8333, 0.5, 0.3831], ["N", 0.0, 0.8333, 0.3831], ["N", 1.0, 0.3333, 0.3831], ["H", 0.3333, 1.0, 0.3602], ["H", 0.1667, 0.1667, 0.3602], ["H", 0.3333, 0.5, 0.3602], ["H", 0.5, 0.8333, 0.3602], ["H", 0.6667, 0.6667, 0.3602], ["H", 0.6667, 0.1667, 0.3602], ["H", 0.8333, 0.5, 0.3602], ["H", 0.0, 0.8333, 0.3602], ["H", 1.0, 0.3333, 0.3602], ["Ga", 0.0015, 0.5049, 0.9997], ["Ga", 0.1673, 0.8358, 0.9992], ["Ga", 0.9996, 0.0016, 0.0012], ["Ga", 0.1653, 0.332, 0.9998], ["Ga", 0.333, 0.6662, 0.0009], ["Ga", 0.3349, 0.1698, 0.0], ["Ga", 0.5015, 0.5008, 0.0007], ["Ga", 0.6667, 0.8336, 0.9993], ["Ga", 0.5002, 0.0028, 0.0015], ["Ga", 0.6723, 0.3356, 0.9986], ["Ga", 0.8326, 0.67, 0.9986], ["Ga", 0.8276, 0.1617, 0.9991], ["N", 0.1677, 0.6705, 0.0148], ["N", 0.3322, 0.0023, 0.0143], ["N", 0.1678, 0.1676, 0.0148], ["N", 0.3324, 0.4977, 0.0143], ["N", 0.5009, 0.8346, 0.0143], ["N", 0.5042, 0.3347, 0.0138], ["N", 0.6662, 0.6679, 0.0143], ["N", 0.8319, 0.9986, 0.0148], ["N", 0.668, 0.1689, 0.0148], ["N", 0.8346, 0.5052, 0.014], ["N", 0.0004, 0.8344, 0.0139], ["N", 0.9974, 0.3326, 0.0127], ["Ga", 0.1666, 0.6674, 0.0583], ["Ga", 0.3327, 0.0001, 0.0583], ["Ga", 0.1671, 0.1669, 0.0585], ["Ga", 0.3331, 0.4995, 0.0583], ["Ga", 0.5005, 0.8335, 0.0582], ["Ga", 0.5012, 0.3334, 0.058], ["Ga", 0.6671, 0.6672, 0.0582], ["Ga", 0.8328, 0.9997, 0.0584], ["Ga", 0.6674, 0.1676, 0.0584], ["Ga", 0.8334, 0.501, 0.0578], ["Ga", 1.0, 0.8329, 0.058], ["Ga", 0.9994, 0.3331, 0.0576], ["N", 0.0, 0.5, 0.0728], ["N", 0.1667, 0.8333, 0.0728], ["N", 0.0, 0.0, 0.0728], ["N", 0.1667, 0.3333, 0.0728], ["N", 0.3333, 0.6667, 0.0728], ["N", 0.3333, 0.1667, 0.0728], ["N", 0.5, 0.5, 0.0728], ["N", 0.6667, 0.8333, 0.0728], ["N", 0.5, 0.0, 0.0728], ["N", 0.6667, 0.3333, 0.0728], ["N", 0.8333, 0.6667, 0.0728], ["N", 0.8333, 0.1667, 0.0728], ["Ga", 0.0, 0.5, 0.1169], ["Ga", 0.1667, 0.8333, 0.1169], ["Ga", 0.0, 0.0, 0.1169], ["Ga", 0.1667, 0.3333, 0.1169], ["Ga", 0.3333, 0.6667, 0.1169], ["Ga", 0.3333, 0.1667, 0.1169], ["Ga", 0.5, 0.5, 0.1169], ["Ga", 0.6667, 0.8333, 0.1169], ["Ga", 0.5, 0.0, 0.1169], ["Ga", 0.6667, 0.3333, 0.1169], ["Ga", 0.8333, 0.6667, 0.1169], ["Ga", 0.8333, 0.1667, 0.1169], ["N", 0.1667, 0.6667, 0.1313], ["N", 0.3333, 1.0, 0.1313], ["N", 0.1667, 0.1667, 0.1313], ["N", 0.3333, 0.5, 0.1313], ["N", 0.5, 0.8333, 0.1313], ["N", 0.5, 0.3333, 0.1313], ["N", 0.6667, 0.6667, 0.1313], ["N", 0.8333, 1.0, 0.1313], ["N", 0.6667, 0.1667, 0.1313], ["N", 0.8333, 0.5, 0.1313], ["N", 0.0, 0.8333, 0.1313], ["N", 1.0, 0.3333, 0.1313], ["Ga", 0.1667, 0.6667, 0.1753], ["Ga", 0.3333, 1.0, 0.1753], ["Ga", 0.1667, 0.1667, 0.1753], ["Ga", 0.3333, 0.5, 0.1753], ["Ga", 0.5, 0.8333, 0.1753], ["Ga", 0.5, 0.3333, 0.1753], ["Ga", 0.6667, 0.6667, 0.1753], ["Ga", 0.8333, 1.0, 0.1753], ["Ga", 0.6667, 0.1667, 0.1753], ["Ga", 0.8333, 0.5, 0.1753], ["Ga", 0.0, 0.8333, 0.1753], ["Ga", 1.0, 0.3333, 0.1753], ["N", 0.0, 0.5, 0.1897], ["N", 0.1667, 0.8333, 0.1897], ["N", 0.0, 0.0, 0.1897], ["N", 0.1667, 0.3333, 0.1897], ["N", 0.3333, 0.6667, 0.1897], ["N", 0.3333, 0.1667, 0.1897], ["N", 0.5, 0.5, 0.1897], ["N", 0.6667, 0.8333, 0.1897], ["N", 0.5, 0.0, 0.1897], ["N", 0.6667, 0.3333, 0.1897], ["N", 0.8333, 0.6667, 0.1897], ["N", 0.8333, 0.1667, 0.1897], ["Ga", 0.0, 0.5, 0.2337], ["Ga", 0.1667, 0.8333, 0.2337], ["Ga", 0.0, 0.0, 0.2337], ["Ga", 0.1667, 0.3333, 0.2337], ["Ga", 0.3333, 0.6667, 0.2337], ["Ga", 0.3333, 0.1667, 0.2337], ["Ga", 0.5, 0.5, 0.2337], ["Ga", 0.6667, 0.8333, 0.2337], ["Ga", 0.5, 0.0, 0.2337], ["Ga", 0.6667, 0.3333, 0.2337], ["Ga", 0.8333, 0.6667, 0.2337], ["Ga", 0.8333, 0.1667, 0.2337], ["N", 0.1667, 0.6667, 0.2481], ["N", 0.3333, 1.0, 0.2481], ["N", 0.1667, 0.1667, 0.2481], ["N", 0.3333, 0.5, 0.2481], ["N", 0.5, 0.8333, 0.2481], ["N", 0.5, 0.3333, 0.2481], ["N", 0.6667, 0.6667, 0.2481], ["N", 0.8333, 1.0, 0.2481], ["N", 0.6667, 0.1667, 0.2481], ["N", 0.8333, 0.5, 0.2481], ["N", 0.0, 0.8333, 0.2481], ["N", 1.0, 0.3333, 0.2481], ["H", 0.3333, 1.0, 0.2711], ["H", 0.1667, 0.1667, 0.2711], ["H", 0.3333, 0.5, 0.2711], ["H", 0.5, 0.8333, 0.2711], ["H", 0.6667, 0.6667, 0.2711], ["H", 0.6667, 0.1667, 0.2711], ["H", 0.8333, 0.5, 0.2711], ["H", 0.0, 0.8333, 0.2711], ["H", 1.0, 0.3333, 0.2711], ["O", 0.8262, 0.6987, 0.9572], ["O", 0.4606, 0.5089, 0.9023], ["Zr", 0.0443, 0.9079, 0.808], ["Hf", 0.9962, 0.2527, 0.6984], ["O", 0.9471, 0.0732, 0.7214], ["O", 0.5623, 0.7204, 0.7908], ["Zr", 0.0604, 0.451, 0.7554], ["O", 0.1424, 0.1422, 0.8024], ["Zr", 0.4128, 0.1323, 0.828], ["Hf", 0.6524, 0.636, 0.7009], ["Hf", 0.6451, 0.6619, 0.9289], ["O", 0.8216, 0.3657, 0.881], ["Zr", 0.4077, 0.5881, 0.7591], ["O", 0.5944, 0.2853, 0.8475], ["O", 0.8069, 0.2297, 0.8272], ["O", 0.6521, 0.822, 0.9573], ["O", 0.7121, 0.3451, 0.9584], ["O", 0.2326, 0.5911, 0.8953], ["O", 0.1697, 0.851, 0.9566], ["O", 0.7396, 0.5461, 0.8429], ["O", 0.2568, 0.4891, 0.848], ["Zr", 0.8884, 0.6463, 0.8758], ["O", 0.5525, 0.117, 0.904], ["O", 0.3178, 0.2037, 0.7344], ["Hf", 0.156, 0.6749, 0.6991], ["Hf", 0.9091, 0.1186, 0.8102], ["Hf", 0.5305, 0.8945, 0.8101], ["O", 0.9793, 0.7948, 0.8486], ["O", 0.6129, 0.8342, 0.8455], ["O", 0.9302, 0.9895, 0.7746], ["O", 0.1314, 0.7837, 0.8025], ["O", 0.6335, 0.7953, 0.6748], ["O", 0.6971, 0.4974, 0.9049], ["Zr", 0.5231, 0.3479, 0.7555], ["Zr", 0.9752, 0.1664, 0.9312], ["Hf", 0.8485, 0.6137, 0.7561], ["O", 0.676, 0.3218, 0.6723], ["O", 0.3553, 0.752, 0.8367], ["O", 0.2162, 0.0191, 0.8426], ["Zr", 0.1149, 0.1386, 0.7545], ["O", 0.7037, 0.4358, 0.7839], ["Hf", 0.3501, 0.0102, 0.7503], ["O", 0.0025, 0.6505, 0.9117], ["O", 0.1632, 0.3052, 0.9579], ["O", 0.0494, 0.2416, 0.8457], ["O", 0.7629, 0.071, 0.8997], ["O", 0.7959, 0.7568, 0.7348], ["O", 0.555, 0.75, 0.7313], ["Zr", 0.1793, 0.1218, 0.878], ["O", 0.6932, 0.4893, 0.7284], ["O", 0.7916, 0.656, 0.6726], ["O", 0.8778, 0.9386, 0.8292], ["Zr", 0.5447, 0.4223, 0.8707], ["O", 0.1248, 0.7928, 0.672], ["O", 0.8963, 0.3165, 0.7264], ["O", 0.9786, 0.3466, 0.9174], ["O", 0.0402, 0.2754, 0.7805], ["O", 0.8332, 0.1736, 0.6713], ["Zr", 0.2042, 0.6897, 0.9321], ["O", 0.9983, 0.008, 0.9594], ["Zr", 0.6895, 0.1629, 0.8709], ["O", 0.6716, 0.0157, 0.722], ["O", 0.1759, 0.2964, 0.8999], ["O", 0.542, 0.0243, 0.6731], ["O", 0.4069, 0.9131, 0.7801], ["Zr", 0.807, 0.4133, 0.8219], ["Hf", 0.0837, 0.4066, 0.8765], ["O", 0.3763, 0.865, 0.9161], ["O", 0.0463, 0.4909, 0.6751], ["O", 0.0108, 0.5334, 0.848], ["O", 0.353, 0.2895, 0.8445], ["Zr", 0.7083, 0.7348, 0.8241], ["Zr", 0.4998, 0.854, 0.699], ["O", 0.7169, 0.005, 0.7865], ["O", 0.3352, 0.7031, 0.6734], ["O", 0.4325, 0.1742, 0.7856], ["O", 0.3956, 0.4153, 0.783], ["Hf", 0.433, 0.6692, 0.8693], ["O", 0.315, 0.6553, 0.9604], ["O", 0.1557, 0.971, 0.7619], ["O", 0.3787, 0.2319, 0.9006], ["O", 0.012, 0.5343, 0.9589], ["O", 0.187, 0.9714, 0.9054], ["O", 0.4663, 0.4819, 0.729], ["O", 0.5013, 0.5011, 0.9584], ["O", 0.5408, 0.1845, 0.7334], ["Zr", 0.3757, 0.0505, 0.9282], ["O", 0.1661, 0.3223, 0.7281], ["O", 0.5278, 0.0366, 0.8384], ["O", 0.2437, 0.5878, 0.7335], ["O", 0.0126, 0.613, 0.735], ["O", 0.8262, 0.7638, 0.9021], ["Hf", 0.7647, 0.9262, 0.746], ["O", 0.5363, 0.5806, 0.8483], ["Zr", 0.1651, 0.6437, 0.8177], ["Zr", 0.9988, 0.8673, 0.9308], ["Hf", 0.3383, 0.3485, 0.933], ["O", 0.3297, 0.1841, 0.6726], ["O", 0.1616, 0.3054, 0.6702], ["Hf", 0.8522, 0.4384, 0.9282], ["O", 0.3324, 0.8676, 0.7191], ["O", 0.8513, 0.7268, 0.7929], ["O", 0.966, 0.4978, 0.7896], ["O", 0.5605, 0.7709, 0.9054], ["O", 0.5022, 0.0175, 0.9604], ["O", 0.8094, 0.1192, 0.9581], ["O", 0.2348, 0.534, 0.7895], ["Hf", 0.3255, 0.3268, 0.6969], ["Zr", 0.6838, 0.2007, 0.702], ["O", 0.0001, 0.0341, 0.9029], ["Zr", 0.2407, 0.3525, 0.8155], ["Zr", 0.602, 0.9511, 0.9293], ["O", 0.4836, 0.4884, 0.6728], ["O", 0.3462, 0.1873, 0.9578]]}, "definitions": "The barrier for holes is the channel's valence edge less the insulator's, and that for electrons is the insulator's conduction edge less the channel's. By our own rule, the glass's valence edge passes over one filled level for every 20 anions, which in oxides usually puts it 0.2 to 0.7 eV under the highest, and with nitrogen can put it further. Its conduction edge passes over up to as many empty levels that are spread over fewer than ten atoms.", "run_times": ["r²SCAN and HSE06 on the channel's crystal (4 atoms): 11 s on 16 vCPUs (Intel Xeon).", "melt, quench and vibrations of the glass with PET-MAD, 6 runs (99 atoms): 1,718 to 1,877 s each on 4 vCPUs (AMD EPYC).", "r²SCAN relaxation of the glass in the DFT code, 6 runs (99 atoms): 141 to 843 s each on 16 vCPUs (AMD EPYC, Intel Xeon).", "levels of the glass in the DFT code, once with HSE06 and twice with dielectric-dependent PBE0, 6 runs (99 atoms): 269 to 452 s each on 16 vCPUs (AMD EPYC).", "melt and quench of the insulator on the channel with PET-MAD, 10 runs (282 atoms): 961 to 1,487 s each on 16 vCPUs (AMD EPYC).", "r²SCAN relaxation of the stack in the DFT code, 10 runs (372 atoms): 324 to 933 s each on 16 vCPUs (Intel Xeon)."]}